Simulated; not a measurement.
{"formula": "ZrTi2Ni2Pd2As4", "space_group": "Pm", "property": "orbital make-up of the electronic states", "method": {"name": "r²SCAN, with Löwdin's projections of the states", "program": "our DFT code", "known_error": "In our tests on 61 crystals, our DFT code and VASP agreed within 0.05 eV on a centre and 1 point on a share nine times in ten, but another choice of orbitals often changes a share by 10 to 60% of itself, and typically moves a centre by 0.1 eV, or by 0.3 for an early metal's d and 0.7 for a metal's p."}, "notes": ["Our DFT code projects the states on free atoms' orbitals, made orthogonal by Löwdin's method, and our own script averages over energy, so counts and shares are approximate.", "A shell's centre is the mean energy of the middle 80% of its filled states, over all its element's atoms, and its marks are the means around their 10% and 90% points. Its count includes its share of the bonds, so a formally empty shell has one too.", "Energies are from the Fermi level, and states are counted down to −12 eV, or −17 for Zr 4d, Ti 3d, As 4s and As 4p. A shell may have gaps between its marks, so its centre is a mean and needn't be a level. Weight in a distant band can pull a mark far out, and the centre too.", "Densities of states are of both spins, and are converged to about 5%, except beside narrow peaks and in dips. Those at the Fermi level are averaged over about 0.1 eV, so beside a steep edge they take in its tail.", "The rest of the states lies in shells that aren't named, such as most elements' outer s, or in no orbital, as between the atoms. Most metals' empty p shells aren't projected on, so their neighbours' counts and shares take in part of that weight."], "values": {"filled_shells": {"Zr 4d": {"electrons_per_atom": 3.1, "centre_eV": -2.99, "lower_mark_eV": -7.9, "upper_mark_eV": -0.7}, "Ti 3d": {"electrons_per_atom": 2.9, "centre_eV": -2.37, "lower_mark_eV": -6.2, "upper_mark_eV": -0.6}, "Ni 3d": {"electrons_per_atom": 8.9, "centre_eV": -2.43, "lower_mark_eV": -4.3, "upper_mark_eV": -1.0}, "Pd 4d": {"electrons_per_atom": 9.2, "centre_eV": -3.72, "lower_mark_eV": -5.6, "upper_mark_eV": -1.7}, "As 4s": {"electrons_per_atom": 1.6, "centre_eV": -12.23, "lower_mark_eV": -13.0, "upper_mark_eV": -8.1}, "As 4p": {"electrons_per_atom": 3.8, "centre_eV": -4.34, "lower_mark_eV": -6.4, "upper_mark_eV": -1.3}}, "states_at_the_fermi_level_per_eV_per_atom": 0.19, "mean_states_per_eV_per_atom_in_ranges_from_the_fermi_level": {"−1.5 to 0 eV": 0.58, "−0.3 to 0 eV": 0.19, "0 to 0.3 eV": 0.5, "0 to 1.5 eV": 0.75}, "shares_at_the_fermi_level_percent": {"Ti 3d": 42, "Ni 3d": 18, "Zr 4d": 14, "As 4p": 12, "Pd 4d": 7, "As 4s": 1, "the rest": 5}, "states_at_the_fermi_level_per_eV_per_atom_of_its_element": {"Zr 4d": 0.31, "Ti 3d": 0.45, "Ni 3d": 0.19, "Pd 4d": 0.079, "As 4s": 0.005, "As 4p": 0.066}}, "structure": {"cell": {"a": 6.514, "b": 3.774, "c": 7.264, "beta": 90.71}, "sites": [["Zr", "1a", 0, 0, 0], ["Ti", "1a", 0.4901, 0, 0.8636], ["Ti", "1b", 0.5585, 0.5, 0.4823], ["Ni", "1a", 0.4108, 0, 0.2292], ["Ni", "1b", 0.6505, 0.5, 0.1174], ["Pd", "1a", 0.8886, 0, 0.6105], ["Pd", "1b", 0.1882, 0.5, 0.7349], ["As", "1a", 0.2914, 0, 0.5329], ["As", "1a", 0.7729, 0, 0.291], ["As", "1b", 0.287, 0.5, 0.0772], ["As", "1b", 0.7602, 0.5, 0.8081]], "relaxed_in": "r²SCAN", "starting_structure": "a calculated one from the Open Quantum Materials Database"}, "ground_state": {"method": "r²SCAN", "program": "our DFT code", "energy_above_hull_meV_per_atom": 22, "magnetic_order": "none"}, "notes_on_the_results": {"notes": ["Within 1.5 eV of the Fermi level the density of states, per eV and atom and averaged over about 0.1 eV, is highest (1.09) at −0.75 eV. Within 1.5 eV of the Fermi level it is lowest (0.18) at −0.05 eV."]}, "run_times": {"this_property": ["Our DFT code, r²SCAN single point with density of states (11 atoms, 300 k-points, 1,530-point k-mesh for the density of states): 62 s on 16 vCPUs (AMD EPYC)."]}}